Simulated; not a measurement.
{"formula": "YOF", "space_group": "R-3m", "property": "point defect", "of": {"defect": "F vacancy"}, "method": {"name": "r²SCAN supercell at one k-point, searched from several starting structures in PBEsol, relaxed in VASP, given its energies by single points in our DFT code, corrected for its size, and set against HSE06's band edges, with VASP's changes of energy in a larger supercell of 132 atoms", "program": "VASP 6.6.1 for the supercells' structures, with our DFT code for their energies, our DFT code for the band edges and the permittivity, and pydefect 0.10.1 for the correction", "known_error": "Seven anion vacancies' levels were 0.6 eV from measured ones on average; formation energies were 0.5 eV off for Schottky and Frenkel pairs, nearly all in halides, and a like calculation of neutral oxygen vacancies was 0.8 eV off; those tests had no larger supercell. All those tests but the oxygen vacancies' had VASP's energies for the supercells, and not our DFT code's. The cells weren't relaxed again in our DFT code, which would usually change the energies only slightly. A capture's relaxation and emission peak are more sensitive to that."}, "notes": ["Charges from +1 to −3 were calculated, in a supercell of 66 atoms whose images lie 10.0 Å apart. There, at one mean-value k-point, away from Γ, VASP relaxed ten defect structures with PBEsol, and then, with r²SCAN, the best at each charge that the defect held. A relaxation stops, often at its first step in the second functional, once it is predicted to gain under 4 meV more in the first or 8 meV in the second, and that gain is counted. One that runs out of steps may have up to 50 meV left. The size correction (after Kumagai and Oba) uses a static permittivity of 11.7 to 12.5 by axis.", "The remaining notes are on the crystal's structure and ground state.", "The gap in r²SCAN is typically 20 to 30% too narrow, by our tests."], "caution": "Some of these results are doubtful; see the notes after them.", "values": {"host_band_gap_eV": 6.64, "stable_charges": [1, 0, -1], "further_charges_may_be_stable": true, "transition_levels": [{"charges": "+1/0", "above_valence_band_eV": 5.17, "below_conduction_band_eV": 1.47}, {"charges": "0/-1", "above_valence_band_eV": 5.67, "below_conduction_band_eV": 0.97}], "formation_energy_with_fermi_level_at_valence_band_top_eV": {"+1": -4.57, "0": 0.6, "-1": 6.28}, "formation_energy_with_fermi_level_in_mid_gap_eV": -1.25, "growth_for_these_energies": {"favours_the_defect": "most", "chemical_potentials_from_elements_at_0_K_eV": {"F": -6.18}, "in_equilibrium_with": ["elemental Y", "solid Y₂O₃ from the Materials Project"]}, "opposite_growth": {"chemical_potentials_from_elements_at_0_K_eV": {"F": -3.27}, "in_equilibrium_with": ["O₂ gas at 1000 K and 1 bar", "solid Y₃O₂F₅ (structure by analogy)"], "adds_to_formation_energy_eV": 2.9}, "unpaired_electrons": {"+1": 0, "0": 1, "-1": 0}, "capture_of_a_carrier": {"charge_before": 0, "captures": "hole", "zero_phonon_line_eV": 5.17, "relaxation_energy_eV": null, "mean_phonon_energy_meV": null, "huang_rhys_factor": null, "classical_barrier_to_nonradiative_capture_eV": null, "emission_peak_if_radiative_eV": null, "emission_width_at_300_K_eV": null}}, "structure": {"cell": {"a": 3.797, "c": 18.905}, "sites": [["Y", "6c", 0, 0, 0.2415], ["O", "6c", 0, 0, 0.1213], ["F", "6c", 0, 0, 0.3696]], "relaxed_in": "r²SCAN", "starting_structure": "a measured one from the Crystallography Open Database"}, "ground_state": {"method": "r²SCAN", "program": "our DFT code", "energy_above_hull_meV_per_atom": 0, "magnetic_order": "none"}, "notes_on_the_results": {"notes": ["Aligned by the mean electrostatic potential, HSE06's valence-band top lies 0.75 eV below r²SCAN's, and its conduction-band bottom 0.39 eV above r²SCAN's, whose gap is 5.50 eV with the supercell's settings. Unless it is said below, a deep level stays put while those edges move, so its depth changes by that edge's shift.", "The formation energies and levels are from single points in our DFT code with r²SCAN, at the same k-point, on the structures that VASP relaxed: the perfect cell's and the defect's at charges of +1, 0, −1, −2 and −3. The elements' energies are our DFT code's too, as the chemical potentials are. The structures, the spins, the orbitals that decide which states count, the changes in the larger supercell and the relaxation that follows a capture are VASP's. So are r²SCAN's own gap and band edges above, and the energy by which the perfect crystal traps a carrier, which therefore compares only roughly with the energies here.", "With r²SCAN, VASP also relaxed the states that are stable or nearly so in a larger supercell, of 132 atoms whose images lie 12.8 Å apart, and corrected them likewise. That changed their energies by −0.03 eV at +1, +0.01 eV at 0, +0.01 eV at −1, +0.05 eV at −2 and +0.16 eV at −3. The results include those changes, while the structures, the relaxation that follows a capture and any other state's energy are the first cell's. Counting from the valence-band top, the first cell alone gave (+1/0) at 5.13 eV; (0/−1) at 5.67 eV; (−1/−2) at 6.26 eV; (−2/−3) at 6.43 eV. Not all of that is settled. A still larger cell might move (−2/−3) by up to as much again, either way.", "At a charge of +1, its 4 nearest Y (at first 2.43 Å away) move about 0.1 Å outwards, its 3 nearest F (at first 2.58 Å away) move about 0.35 Å inwards, and its 3 nearest O (at first 2.72 Å away) move about 0.1 Å inwards. At a charge of 0, with one unpaired electron and 72% of the atoms' spin on four Y, its 4 nearest Y (at first 2.43 Å away) move by under 0.05 Å on average, its 3 nearest F (at first 2.58 Å away) move about 0.05 Å inwards, and its 3 nearest O (at first 2.72 Å away) move by under 0.05 Å on average. At a charge of −1, its 4 nearest Y (at first 2.43 Å away) move about 0.1 Å inwards, its 3 nearest F (at first 2.58 Å away) move about 0.05 Å outwards, and its 3 nearest O (at first 2.72 Å away) move about 0.05 Å outwards. At a charge of −2, with one unpaired electron and 65% of the atoms' spin on six Y, its 4 nearest Y (at first 2.43 Å away) move about 0.15 Å inwards, its 3 nearest F (at first 2.58 Å away) move about 0.05 Å outwards, and its 3 nearest O (at first 2.72 Å away) move about 0.1 Å outwards. At a charge of −3, its 4 nearest Y (at first 2.43 Å away) move about 0.2 Å inwards, its 3 nearest F (at first 2.58 Å away) move about 0.05 Å outwards, and its 3 nearest O (at first 2.72 Å away) move about 0.1 Å outwards.", "At a charge of 0 the defect can capture a hole from the valence-band top, which frees 5.17 eV. The energy that the atoms then give to phonons is too sensitive to the small forces that were left on the initial structure, so it isn't given, and nor is what follows from it. Any error in HSE06's gap passes into these energies. The hole is taken from its band's edge, though by this method it first traps itself in this crystal, by 0.97 eV, which would lower the zero-phonon line by as much.", "A charge more negative than −1 would be unusual for this defect, and isn't counted. Its last electrons may be trapped on the host's atoms beside it. With the Fermi level at the valence-band top, O on F's site and a distant vacancy of O together cost 1.9 eV less by VASP, so there this vacancy may turn into such a pair. Whether a charge more negative than −1 is stable isn't known, since that turns on an energy that this method can't give.", "These numbers aren't settled, and are only for information. With the Fermi level at the valence-band top, the formation energy came out at 12.58 eV at a charge of −2 and 19.12 eV at −3. Counted from the valence-band top, the runs put the level (−1/−2) at 6.30 eV and the level (−2/−3) at 6.54 eV.", "F₂ and O₂ are taken as no richer than at 1000 K and 1 bar, and all else is at 0 K. With the Fermi level less than 4.57 eV above the valence-band top, or less than 0.37 eV below the conduction-band bottom, its energy is below zero, so it would form until it had pushed the Fermi level back.", "HSE06 often makes so wide a gap too narrow, by a few tenths of an eV or, in the widest, by over 2 eV, so levels may lie further from one edge or both than is given, and one just inside the true gap may be missed. The edges' error also passes into the formation energies of charged states, and of those with a shallow or localised carrier."]}, "run_times": {"this_property": ["Our DFT code, r²SCAN single point, 7 runs: from 3 s (6 atoms, 108 k-points) to 6.8 min (65 atoms, 1 k-point, spin-polarised, charged cell) on 4 vCPUs, summing to 13 min.", "Our DFT code, HSE06 single point with band energies (6 atoms, 64 k-points, bands at 4 k-points): 24 s on 16 vCPUs (Intel Xeon).", "Our DFT code, r²SCAN single point with band energies (6 atoms, 256 k-points, bands at 4 k-points): 3 s on 4 vCPUs (AMD EPYC).", "Our DFT code, r²SCAN DFPT Γ-point phonons, permittivity and Born charges with their ground state (6 atoms, 108 k-points, 108-point k-mesh for the density and further k-points of its own for the field's response): 9 s on 4 vCPUs (AMD EPYC).", "pydefect, finite-size charge corrections, 17 runs: 2 to 3 s each on 4 vCPUs, summing to 43 s.", "Its runs, timed or not, include those on the perfect crystal, and any on an element, but not those behind its hull of competing phases."]}}